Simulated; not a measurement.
{"formula": "HgNpCl3", "space_group": "P-1", "property": "Bader charges", "method": {"name": "r²SCAN+rVV10, with Bader's analysis of the density", "program": "our DFT code", "known_error": "In our tests on over 100 crystals, our DFT code's and VASP's mean charges of an element differed by 0.01 e in the median, and by about 0.3 e at most, in perchlorates, where our DFT code's match a calculation with all the electrons."}, "notes": ["A Bader charge is not an oxidation state: in a salt it's usually smaller, and in an alloy it also counts how the atoms share the space.", "Our own script averages the atoms' charges, and gives any maximum of the density on a bond between two like atoms of a non-metal or metalloid to those atoms.", "The values leave out spin–orbit coupling.", "The remaining notes are on the crystal's structure and ground state.", "A partly filled 5f shell has several states in r²SCAN, and a calculation can end in one that is up to 0.1 eV per atom above the lowest, with another gap and another ranking of the magnetic orders.", "The ground state's moments on neptunium are the spins alone, without the orbital moments that spin–orbit coupling brings. The real moments on neptunium, and their order, may be quite different, or they may vanish.", "r²SCAN puts the filled 5f levels of neptunium too high and the empty ones too low, so the real gap may be much wider than r²SCAN's, as it was by 1.5 to 2 eV in our tests of three dioxides.", "With spin–orbit coupling a gap in r²SCAN+rVV10 is usually too narrow, so it needn't be nearer the real one than the gap without.", "r²SCAN+rVV10 can choose the wrong magnetic order, or give one to a crystal that really has none."], "caution": "The crystal's structure or ground state is in some doubt; see the notes after the results.", "values": {"mean_charges_e": {"Hg": 0.04, "Np": 2.06, "Cl": -0.7}, "mean_basin_volumes_Å3": {"Hg": 37.6, "Np": 21.0, "Cl": 30.1}}, "structure": {"cell": {"a": 6.952, "b": 7.214, "c": 7.909, "alpha": 86.68, "beta": 124.12, "gamma": 112.12}, "sites": [["Hg", "2i", 0.2435, 0.4814, 0.0115], ["Np", "2i", 0.1497, 0.8113, 0.4644], ["Cl", "2i", 0.2315, 0.4616, 0.4992], ["Cl", "2i", 0.2319, 0.0504, 0.7727], ["Cl", "2i", 0.321, 0.0339, 0.249]], "relaxed_in": "r²SCAN+rVV10", "starting_structure": "a calculated one from the Alexandria database"}, "ground_state": {"method": "r²SCAN+rVV10", "program": "our DFT code", "energy_above_hull_meV_per_atom": 161, "magnetic_order": "antiferromagnetic"}, "notes_on_the_results": {"notes": ["The remaining notes are on the crystal's structure and ground state.", "The crystal's relaxation moved far from the starting structure.", "The crystal's strongest bonds, judged by their lengths, formed layers before its relaxation, and now form a three-dimensional network."]}, "run_times": {"this_property": ["Our DFT code, r²SCAN+rVV10 single point with Bader charges (20 atoms, 72 k-points, spin-polarised): 40 min on 16 vCPUs (Intel Xeon)."]}}